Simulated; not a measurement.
{"formula": "Sr2PtGa3", "space_group": "P-6m2", "property": "surface energy and work function", "of": {"face": "(0 0 0 1)", "terminations": ["Sr, with PtGa at 2.27 Å beneath it as cut", "2 Ga, with Sr at 2.41 Å beneath it as cut"]}, "method": {"name": "r²SCAN on a slab", "program": "dft", "known_error": "In our r²SCAN tests, work functions were 0.2 eV too low on average and up to 0.7 (37 faces of 16 crystals), and five elements' mean surface energies within 21% of measurement; compounds' are untested."}, "notes": ["The surface stress is rough: in our test on one face of a metal, it went from 0.8 to 1.9 N/m with the mesh and the thickness.", "The cut breaks 37.3 Sr–Ga (3.46 Å) bonds per nm², for the two new faces together.", "The slab's two sides differ, so its energy and stress are their means, and any pair of numbers is in the order of the terminations.", "The slab is bare and stoichiometric. A learned potential (PET-OMat) chose its cut and starting positions, from which r²SCAN relaxed it, with its middle held. A reconstruction may have been missed, and no other thickness was tried.", "The values leave out spin–orbit coupling."], "values": {"mean_surface_energy_J_per_m2": 0.94, "work_function_eV": [2.74, 4.68], "mean_tensile_surface_stress_averaged_over_directions_N_per_m": -1.1, "outer_atoms_move_out_from_slab_middle_A": [{"Sr": -0.27}, {"Ga": -0.15}]}, "structure": {"cell": {"a": 4.308, "c": 9.36}, "sites": [["Sr", "2g", 0, 0, 0.2426], ["Pt", "1c", "1/3", "2/3", 0], ["Ga", "1d", "1/3", "2/3", 0.5], ["Ga", "1e", "2/3", "1/3", 0], ["Ga", "1f", "2/3", "1/3", 0.5]], "relaxed_in": "r²SCAN", "starting_structure": "a calculated one, made by putting other elements into a structure from the Materials Project or the Crystallography Open Database and relaxing it with the learned potential PET-OMat", "slab": {"atoms": 12, "thickness_A": 18.7, "surface_cell": {"a": 4.31, "b": 4.31, "gamma": 120.0}}}, "ground_state": {"method": "r²SCAN", "program": "dft", "energy_above_hull_meV_per_atom": 21, "magnetic_order": "none"}, "run_times": {"this_property": ["The learned potential PET-OMat, first guess at the structure, which DFT may not use (6 atoms): 8 s on 4 vCPUs (AMD EPYC).", "The learned potential PET-OMat, screening and relaxations of candidate slabs, 3 runs (at most 112 atoms): from 61 s (1 face) to 3.1 min (13 faces) on 16 vCPUs, summing to 5.2 min.", "r²SCAN relaxation in a fixed cell, 4 runs (cell with vacuum): from 30 s (12 atoms, 81 k-points, 4 steps) to 1.7 min (30 atoms, 36 k-points, 4 steps) on 16 vCPUs (Intel Xeon), summing to 4.9 min.", "r²SCAN single point, 4 runs: from 22 s (6 atoms, 1,183 k-points) to 3.4 min (6 atoms, 1,495 k-points) on 4 vCPUs (Intel Xeon), summing to 6.1 min.", "r²SCAN single point, 3 runs (cell with vacuum): from 87 s (24 atoms, 78 k-points) to 2.1 min (30 atoms, 65 k-points) on 16 vCPUs (Intel Xeon), summing to 5.3 min.", "Together these used 4.5 vCPU-hours.", "These runs were for 4 cuts of its faces together."]}}